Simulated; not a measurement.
{"material": "amorphous GeO₂", "defect": "Sb in place of Ge", "method": "These results are calculated by density functional theory, in the hybrid HSE06 unless a key names another functional. The film is modelled by 6 periodic cells, with no surface, which were chosen from 11 for a low energy and a wide gap. First the learned potential PET-MAD-S 1.6 quenched them from the melt at about 60 K/ps, with springs to keep hot anions from pairing. r²SCAN then aged each by keeping whichever of over 100 local disturbances lowered it, and r²SCAN+rVV10 relaxed it to zero stress. Plain r²SCAN then relaxed its atoms once more. Each site is a random Ge atom of a cell. The film only relaxes about the defect, and isn't melted or annealed with it, so an impurity that was there during growth may be bonded otherwise. Our plane-wave PAW DFT code relaxed each charge at fixed volume and spin, first in r²SCAN (500 eV) from distorted starts and from the neighbouring charges' structures, and then in HSE06 (450 eV) from the best of those, at the k-point (¼, ¼, ¼), with Γ too for the band edges. Spin–orbit coupling and zero-point motion are left out. Charged cells have Kumagai and Oba's correction, and vertical levels that of Gake et al., both in our own code, with the film's dielectric constants from perturbation theory in r²SCAN, at Γ in one to three of its cells.", "known_error": "In our tests, mostly on vacancies, H and main-group guests in oxides and nitrides, a site's thermodynamic level in HSE06 moved by 0.05 eV in VASP at the same structures (root mean square), by 0.2 in a cell four times as large, and by 0.2 with 60% more starts, which moved a mean of six sites by 0.1. Most hardly moved, and a few by 1 eV or more. Those starts moved HSE06's vertical levels by 0.4 eV, and formation energies in both HSE06 and r²SCAN by 0.2, apart from two sites in Si₃N₄. Where we compared them, HSE06's gaps of such cells lay from about 1.5 eV under measured ones (SiO₂ and AlN) to about 1 over (Nb₂O₅), so whether a level near an edge is in a real film's gap isn't settled.", "check_against_measurements": "In HSE06, eleven vertical levels in amorphous oxides were 0.9 eV from measured absorption, photoemission and detrapping energies (root mean square), which misses our bar of 0.6, though an absorption also has the attraction that these leave out. The error in a change was 1.2 eV, against 2.1 for predicting none. HSE06's thermodynamic levels in two silicate glasses failed against redox potentials in melts: under 80% of pairs were in order, and changes were worse than predicting none. A melt compensates each charge and these cells don't, and the errors follow the defect's charge, by about 1 eV for each unit.", "definitions": "A level is the Fermi level at which two relaxed charges are equal in energy, whatever barrier lies between them. A vertical level keeps the atoms of its first charge, and has no attraction between electron and hole. Each method's edges are its own highest filled and lowest empty levels of the same cell with nothing added. They can be tail states, and they and the film's own traps can lie on the miscoordinated atoms that a fast quench leaves. U is the level at which a charge gains an electron less that at which it loses one. It is given only at sites where every carrier is on or beside the defect, and the spin on the Sb changes in both steps with no bond between anions made or broken, so its mean needn't be the difference of the mean levels. A carrier counts as spread if under about half of it lies in a sphere of 15 atoms' volume. So small a cell can't hold a shallow, hydrogen-like state. A state with no unpaired electron is spin-restricted. Each method has its own state of each charge, which is the lowest that it found, except that one with a spread carrier has to be 0.7 eV lower to count, and one with a carrier trapped elsewhere 0.5 eV. Charges that weren't tried can be lower, as the film itself can trap further carriers. A bond is any contact within 0.45 Å of the covalent radii's sum that no third atom bridges at over 80°. Formation energies have the Fermi level at the method's own valence edge, and exchange atoms with rhombohedral Sb and Ge. They leave out what the glass itself gained, where undoing the defect shows a gain. If the Sb held all the change, its formal valence would be the charge plus 4. An atom's spin or share is that in its Voronoi cell.", "charges_tried": ["+1", "0", "−1"], "site": "2 of 6", "place_angstrom": [0.98, 6.2, 7.11], "bonds_of_the_Ge_that_was_there_in_r2scan": "O at 1.74, O at 1.75, O at 1.75, O at 1.76 Å", "the_host_cells_atoms_by_number_of_bonds_in_r2scan": {"Ge": {"4": 36}, "O": {"2": 72}}, "structure_before_relaxing_made_from_the_r2scan_host": {"lattice_angstrom": [[11.994, -0.055, -0.457], [-0.064, 13.009, -0.021], [-0.457, 0.013, 11.754]], "positions_angstrom": {"Ge1": [7.3, 2.34, 7.74], "Ge2": [1.09, 11.44, 0.11], "Ge3": [5.47, 3.15, 1.85], "Ge4": [3.83, 7.28, 7.82], "Ge5": [9.53, 8.63, 2.75], "Ge6": [8.11, 8.25, 7.25], "Ge7": [3.83, 7.45, 4.79], "Ge8": [6.72, 4.62, 4.1], "Ge9": [3.81, 0.71, 3.23], "Ge10": [1.48, 1.6, 10.77], "Ge11": [1.47, 12.85, 5.11], "Ge12": [7.43, 9.04, 10.18], "Ge13": [3.12, 9.73, 11.31], "Ge14": [3.67, 4.79, 3.41], "Ge15": [11.74, 3.31, 0.39], "Ge16": [9.01, 2.86, 5.45], "Ge17": [10.55, 12.72, -0.31], "Ge18": [7.4, 6.18, 11.47], "Ge19": [8.37, 11.04, 0.94], "Ge20": [4.8, 7.33, 10.65], "Ge21": [1.98, 1.33, 7.74], "Ge22": [4.63, 1.23, 11.28], "Ge23": [10.37, 5.74, 1.64], "Ge24": [10.98, 8.35, 5.73], "Ge25": [3.99, 10.48, 8.29], "Ge26": [5.05, 0.28, 8.36], "Ge27": [9.55, 2.2, 9.81], "Ge28": [11.16, 3.31, 3.51], "Ge29": [7.72, 5.34, 8.5], "Ge30": [1.89, 3.65, 5.6], "Ge31": [5.19, 11.58, 1.57], "Ge32": [1.78, 9.92, 6.02], "Ge33": [0.87, 13.34, 2.28], "Ge34": [10.55, 4.41, 7.74], "Ge35": [6.94, 7.78, 4.35], "O36": [7.86, 2.24, 9.4], "O37": [2.5, 1.13, 2.12], "O38": [5.7, 6.48, 11.89], "O39": [-1.41, 2.97, 9.07], "O40": [10.24, 8.97, 4.3], "O41": [6.8, 4.12, 2.42], "O42": [7.4, 3.29, 4.96], "O43": [4.49, 12.12, 3.08], "O44": [7.03, 4.07, 7.52], "O45": [4.67, 12.85, 0.51], "O46": [6.0, 2.44, 0.37], "O47": [1.86, 9.96, -0.32], "O48": [9.89, 4.22, 6.12], "O49": [8.22, 7.65, 10.91], "O50": [9.85, 2.27, 4.05], "O51": [0.22, 9.52, 6.7], "O52": [3.33, 0.41, 8.34], "O53": [7.82, 8.27, 2.91], "O54": [1.02, 1.81, 9.09], "O55": [7.39, 8.74, 5.74], "O56": [11.37, 11.22, -0.68], "O57": [2.59, 8.61, 5.21], "O58": [0.21, 3.27, 5.37], "O59": [2.58, 3.56, 4.01], "O60": [3.15, 2.06, 10.89], "O61": [9.46, 5.46, 8.6], "O62": [4.46, 10.11, 1.01], "O63": [5.26, 8.08, 3.99], "O64": [5.27, 11.62, 7.91], "O65": [11.98, 2.78, 2.06], "O66": [4.09, 4.27, 1.8], "O67": [0.99, 0.32, 6.7], "O68": [3.06, 6.42, 3.59], "O69": [5.6, 0.65, 9.97], "O70": [11.61, 5.08, 0.57], "O71": [0.65, 2.89, 11.63], "O72": [2.58, 10.77, 7.31], "O73": [4.51, 8.89, 7.85], "O74": [4.41, 6.71, 6.28], "O75": [2.59, 2.71, 6.87], "O76": [0.31, 13.44, 3.92], "O77": [5.04, 4.74, 4.51], "O78": [6.9, 11.31, 1.81], "O79": [9.74, 2.93, 11.39], "O80": [2.06, 7.32, 7.94], "O81": [3.62, 10.73, 9.97], "O82": [7.93, 9.41, 8.55], "O83": [9.83, 8.08, 7.01], "O84": [5.72, 8.79, 10.31], "O85": [9.55, 10.11, 1.82], "O86": [4.5, 6.4, 9.18], "O87": [2.08, 5.3, 6.12], "O88": [3.26, 7.99, 11.12], "O89": [7.21, 6.86, 7.81], "O90": [7.19, 5.08, 10.13], "O91": [11.65, 13.74, 0.64], "O92": [10.46, 4.89, 3.18], "O93": [1.53, 11.14, 4.8], "O94": [1.25, 11.67, 1.85], "O95": [-2.0, 0.58, 10.39], "O96": [11.81, 6.82, 5.54], "O97": [8.61, 1.74, 6.73], "O98": [5.07, 1.9, 3.04], "O99": [8.75, 5.49, 1.02], "O100": [12.15, 5.08, 7.77], "O101": [1.73, 12.87, -0.7], "O102": [9.11, 12.6, 0.67], "O103": [3.1, 0.61, 4.83], "O104": [7.48, 6.12, 4.56], "O105": [7.74, 10.5, 11.05], "O106": [5.89, 1.41, 7.34], "O107": [10.54, 7.45, 1.95], "Sb108": [0.98, 6.2, 7.11]}}, "gap_in_hse06_ev": 5.3, "gap_in_r2scan_ev": 4.03, "levels": [{"charges": "+1/0", "above_valence_edge_in_hse06_ev": 2.99, "below_conduction_edge_in_hse06_ev": 2.31, "above_valence_edge_in_r2scan_ev": 2.0}, {"charges": "0/−1", "above_valence_edge_in_hse06_ev": 2.89, "below_conduction_edge_in_hse06_ev": 2.41, "above_valence_edge_in_r2scan_ev": 2.0}, {"charges": "+1/−1", "above_valence_edge_in_hse06_ev": 2.94, "below_conduction_edge_in_hse06_ev": 2.36, "above_valence_edge_in_r2scan_ev": 2.0}], "vertical_levels": [{"from_charge": "+1", "to_charge": "0", "above_valence_edge_in_hse06_ev": 4.68, "below_conduction_edge_in_hse06_ev": 0.62}, {"from_charge": "0", "to_charge": "+1", "above_valence_edge_in_hse06_ev": 1.02, "below_conduction_edge_in_hse06_ev": 4.28}, {"from_charge": "0", "to_charge": "−1", "above_valence_edge_in_hse06_ev": 4.73, "below_conduction_edge_in_hse06_ev": 0.57}, {"from_charge": "−1", "to_charge": "0", "above_valence_edge_in_hse06_ev": 1.15, "below_conduction_edge_in_hse06_ev": 4.15}], "u_by_charge_in_hse06_ev": {"0": -0.1}, "states_in_hse06": [{"charge": "+1", "unpaired_electrons": 0, "lowest_of_the_charges_tried_at_fermi_levels": "below 2.94 eV", "formation_energy_in_r2scan_ev": 0.25, "correction_included_in_hse06_ev": 0.36, "bonds_of_the_added_Sb": "O at 1.85, O at 1.86, O at 1.86, O at 1.87 Å", "unpaired_electrons_tried_in_either_method": [0], "starts": {"HSE06": 2, "r²SCAN": 7}, "largest_force_ev_per_angstrom": 0.005, "relaxed_positions_of_atoms_that_moved_over_0.15_angstrom": {"Ge4": [3.99, 7.3, 7.84], "O57": [2.55, 8.51, 5.31], "O80": [2.18, 7.34, 8.05]}}, {"charge": "0", "unpaired_electrons": 1, "carriers": "on or beside the defect", "formation_energy_in_r2scan_ev": 2.25, "bonds_of_the_added_Sb": "O at 1.92, O at 1.96, O at 1.97, O at 1.99 Å", "atoms_with_most_spin": [{"atom": "Sb108", "spin": 0.41}, {"atom": "O100", "spin": 0.19, "from_the_added_atom_angstrom": 2.0, "bonds": "Ge at 1.73, Sb at 1.97 Å"}, {"atom": "O80", "spin": 0.17, "from_the_added_atom_angstrom": 2.0, "bonds": "Ge at 1.75, Sb at 1.99 Å"}, {"atom": "O96", "spin": 0.15, "from_the_added_atom_angstrom": 2.0, "bonds": "Ge at 1.75, Sb at 1.96 Å"}], "unpaired_electrons_tried_in_either_method": [1], "starts": {"HSE06": 1, "r²SCAN": 12}, "largest_force_ev_per_angstrom": 0.021, "relaxed_positions_of_atoms_that_moved_over_0.15_angstrom": {"Ge4": [4.11, 7.41, 7.75], "Ge25": [4.13, 10.51, 8.23], "Ge27": [9.42, 2.11, 9.89], "Ge29": [7.86, 5.38, 8.47], "Ge30": [1.82, 3.82, 5.7], "Ge34": [10.55, 4.19, 7.73], "O39": [-1.55, 2.78, 9.09], "O48": [9.85, 4.07, 6.13], "O57": [2.7, 8.72, 5.09], "O59": [2.5, 3.71, 4.1], "O61": [9.61, 5.43, 8.51], "O73": [4.84, 9.0, 7.77], "O74": [4.54, 6.8, 6.19], "O80": [2.38, 7.65, 7.91], "O83": [9.88, 8.29, 7.02], "O86": [4.67, 6.48, 9.12], "O87": [2.05, 5.45, 6.27], "O90": [7.37, 5.11, 10.11], "O95": [-2.17, 0.48, 10.48], "O100": [12.22, 4.62, 7.68], "O106": [5.78, 1.57, 7.36], "Sb108": [0.89, 6.41, 7.46]}}, {"charge": "−1", "unpaired_electrons": 0, "carriers": "on or beside the defect", "lowest_of_the_charges_tried_at_fermi_levels": "above 2.94 eV", "formation_energy_in_r2scan_ev": 4.25, "correction_included_in_hse06_ev": 0.15, "bonds_of_the_added_Sb": "O at 1.97, O at 1.98, O at 2.03, O at 2.37 Å", "unpaired_electrons_tried_in_either_method": [0, 2], "starts": {"HSE06": 1, "r²SCAN": 30}, "largest_force_ev_per_angstrom": 0.027, "relaxed_positions_of_atoms_that_moved_over_0.15_angstrom": {"Ge3": [5.35, 3.13, 1.96], "Ge4": [4.18, 7.7, 7.49], "Ge5": [9.69, 8.61, 2.76], "Ge6": [8.14, 8.41, 7.22], "Ge7": [3.96, 7.66, 4.51], "Ge11": [1.46, 12.7, 5.2], "Ge13": [3.16, 9.75, 11.16], "Ge16": [8.89, 2.72, 5.34], "Ge20": [4.81, 7.38, 10.45], "Ge25": [4.24, 10.64, 8.16], "Ge26": [4.99, 0.52, 8.36], "Ge27": [9.43, 2.1, 9.84], "Ge29": [7.98, 5.41, 8.39], "Ge30": [1.7, 3.96, 5.83], "Ge32": [1.99, 9.74, 6.13], "Ge34": [10.58, 4.16, 7.58], "O38": [5.69, 6.37, 11.57], "O39": [-1.61, 2.8, 9.02], "O40": [10.43, 8.93, 4.29], "O41": [6.66, 4.18, 2.45], "O42": [7.3, 3.2, 4.88], "O44": [7.22, 4.15, 7.47], "O47": [1.9, 10.0, -0.5], "O48": [9.75, 4.06, 6.05], "O51": [0.36, 9.48, 6.78], "O53": [8.03, 8.13, 2.92], "O57": [2.86, 8.95, 4.78], "O58": [0.1, 3.39, 5.41], "O59": [2.34, 3.85, 4.2], "O61": [9.72, 5.47, 8.37], "O63": [5.43, 8.13, 3.67], "O64": [5.41, 11.92, 7.91], "O66": [3.93, 4.18, 1.93], "O68": [3.15, 6.51, 3.48], "O69": [5.52, 0.82, 9.98], "O72": [2.89, 10.89, 7.11], "O73": [5.08, 9.19, 7.71], "O74": [4.7, 7.01, 5.98], "O80": [2.52, 8.19, 7.32], "O81": [3.72, 10.72, 9.83], "O83": [9.86, 8.42, 7.04], "O86": [4.5, 6.66, 8.88], "O87": [2.14, 5.54, 6.42], "O89": [7.38, 6.94, 7.82], "O90": [7.53, 5.06, 10.03], "O93": [1.42, 11.02, 4.98], "O95": [-2.1, 0.49, 10.48], "O96": [11.73, 6.78, 5.84], "O97": [8.46, 1.63, 6.64], "O100": [12.25, 4.48, 7.44], "O103": [3.1, 0.46, 4.9], "O106": [5.73, 1.73, 7.36], "Sb108": [1.0, 6.42, 7.76]}}]}